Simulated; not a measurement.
{"property": "migration barrier, by several methods", "host": "ZnTe", "host_structure": "zinc-blende", "defect": "interstitial B", "charge": 1, "unpaired_electrons": 0, "definition": "The highest point of the lowest path that was found on which the guest can travel without end in at least one direction, counted from the defect's lowest form (a form is a relaxed local minimum), at a fixed charge and spin. As for diffusion in equilibrium, the path needn't pass through that form, though a guest that starts there has to get out of it first. The guest may take a host atom's site while that atom stays beside it (within 3.3 Å for the lowest form, unless the path has a lower one, and about 4.7 Å on the way, or 0.3 Å more in the larger cell). It leaves out the energy to form the defect, and any trapping at others. That path is r²SCAN's, for travel in all three dimensions. A rough first look in r²SCAN tried the charges +3, +1 and −1. This one was taken as the lowest of those over part of the gap. It needn't be the stable one at a given Fermi level.", "in_every_method": "The structures are r²SCAN's, in fixed supercells on the host's r²SCAN lattice, and the other methods' values are at those. A method shares the doubts of those that it builds on. There is no zero-point, thermal or spin–orbit term, and the two functionals have no added dispersion term. The values are for supercells with no spin polarisation, and a state with opposite moments on two parts of the defect can be lower. A charged cell has a uniform background, and no correction, which would nearly cancel in a barrier.", "check_against_measurements": "Only the two functionals were set against measurements of anything like this defect. The search can miss a lower form or path, which no later method would mend, and a measured barrier can include trapping or be along a harder direction.", "methods": [{"method": "r²SCAN", "program": "dft", "how": "Plane-wave PAW DFT, on the host's r²SCAN lattice, with the supercell fixed and all atoms free. Forms were relaxed from many starts and joined by climbing-image elastic bands, in r²SCAN at 420 eV, in 64 sites with 2×2×2 k-points. The search then went on from its low forms and hops in 128 sites with one mean-value k-point. In all it took 87 relaxations and 52 bands in r²SCAN. r²SCAN's barrier is from single points on the deciding structures, at 520 eV with 2×2×2 k-points. Those runs were made earlier, and aren't among the times below.", "known_error": "It missed 10 loosely measured barriers of interstitials, most in nitrides, by 0.43 eV on average (at worst 1.15 too low).", "barrier_eV": 0.68}, {"method": "HSE06", "program": "dft", "how": "r²SCAN's value, plus the change from r²SCAN to HSE06 in self-consistent single points, in 64 sites at 520 eV with 2×2×2 k-points.", "known_error": "With its own structures it did about as well as r²SCAN on those.", "doubts": ["Some of these results are doubtful; see the notes after them."], "barrier_eV": 0.88, "notes_on_the_results": {"doubts": ["In earlier runs, with structures that HSE06 relaxed itself, its barrier was 0.99 eV, so r²SCAN's may not suit this or the later methods."]}}, {"method": "RPA+ on r²SCAN's orbitals", "program": "dft", "how": "r²SCAN's value, plus the change from r²SCAN to exact exchange with random-phase correlation and a local short-range correction, evaluated once on r²SCAN's orbitals. That is for the whole cell of 64 sites at 500 eV, without the cores' correlation, at the one k-point (½, ½, 0).", "known_error": "It wasn't checked on this sort of defect, and was no nearer than r²SCAN to other guests' measured barriers. Another k-point moved its change by up to 0.24 eV in a test with a small gap, and by 0.03 or less in four others.", "barrier_eV": 0.7, "each_run_with_its_scf": ["41.5 minutes on 32 vCPUs, with 30 GiB", "40.3 minutes on 32 vCPUs, with 29 GiB"]}, {"method": "RPA+ on HSE06's orbitals", "program": "dft", "how": "HSE06's value, plus the change from HSE06 to exact exchange with random-phase correlation and a local short-range correction, evaluated once on HSE06's orbitals. That is for the whole cell of 64 sites at 500 eV, without the cores' correlation, at the one k-point (½, ½, 0).", "known_error": "It wasn't checked on this sort of defect, and was no nearer than r²SCAN to other guests' measured barriers. Other k-points moved its change by up to 0.05 eV in five hops in Si and Ge.", "barrier_eV": 0.68, "each_run_with_its_scf": ["56.7 minutes on 32 vCPUs, with 38 GiB", "56.1 minutes on 32 vCPUs, with 38 GiB"]}, {"method": "CCSD(T) embedded in RPA+", "program": "dft", "how": "The value in RPA+ on HSE06's orbitals, plus the change when coupled cluster with singles, doubles and perturbative triples replaces it for a region around the defect, in the same cell and at the same k-point. It keeps about 8 to 11 virtual natural orbitals for each occupied one, with an MP2 correction for more. The rest of the crystal stays in RPA+.", "known_error": "It wasn't checked on this sort of defect, and was no nearer than r²SCAN to other guests' measured barriers. A larger region or more virtual orbitals moved it by up to 0.03 eV in five simple closed-shell hops.", "why_null": "It wasn't run, since a region of whole shells, with all the nearest neighbours of the atoms that change, would have over about 48 occupied orbitals, the limit that was set for these machines' memory.", "barrier_eV": null}], "structures": {"about": "r²SCAN's places in the smaller cell, in Å, of the atoms near the change, at the minimum and then at the saddle, where like atoms are paired by nearness. The saddle needn't lie beside the minimum, so the arrows needn't show a single hop, and an atom's periodic image may be nearer to the guest than the place that is shown.", "unit_cell_ang": [[6.114, 0.0, 0.0], [0.0, 6.114, 0.0], [0.0, 0.0, 6.114]], "supercell_ang": [[0.0, 0.0, 12.228], [12.228, 0.0, 0.0], [0.0, 12.228, 0.0]], "atoms": ["B 0.00 0.00 0.00 → -0.93 0.29 0.53", "Zn -1.12 -1.12 -1.12 → -0.25 -0.39 -1.15", "Te -1.57 1.20 1.20 → -2.11 1.48 1.76", "Te -2.49 -2.50 -2.50 → -1.91 -2.05 -2.11", "Te 1.20 1.20 -1.57 → 1.41 1.27 -2.10", "Te 1.20 -1.57 1.20 → 1.04 -1.68 1.22", "Zn -0.30 -3.59 -3.59 → -0.25 -3.51 -3.51", "Zn -0.21 2.80 2.80 → -0.13 2.94 2.99", "Zn -3.59 -0.31 -3.59 → -3.41 -0.34 -3.45", "Zn -3.59 -3.59 -0.31 → -3.35 -3.40 -0.32", "Zn -3.28 2.69 -0.33 → -3.44 2.81 -0.31", "Zn -3.28 -0.34 2.70 → -3.57 -0.51 2.99"]}, "run_times": ["r²SCAN single point, in the DFT code, 2 runs (65 atoms): 33 to 37 s each on 16 vCPUs (AMD EPYC).", "HSE06 single point, in the DFT code, 2 runs (65 atoms): 253 to 260 s each on 16 vCPUs (AMD EPYC).", "RPA+ single point on r²SCAN's orbitals, in the DFT code, 2 runs (65 atoms): 2,420 to 2,493 s each on 32 vCPUs (AMD EPYC).", "RPA+ single point on HSE06's orbitals, in the DFT code, 2 runs (65 atoms): 3,366 to 3,406 s each on 32 vCPUs (AMD EPYC)."]}